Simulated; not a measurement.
{"formula": "YTiZn2", "space_group": "P4/mmm", "property": "magnetic moments under pressure", "method": {"name": "r²SCAN, from cells of slightly less and more volume with the shape and atoms relaxed, at 0 K", "program": "dft", "known_error": "In our tests of r²SCAN on three strongly magnetic metals, the net moment's fall with pressure was within 12% of the measured one in two of them, but three times too small in YFe₂, and in 29 crystals whose d ln m/d ln V was 1 or more, another meta-GGA found no magnetic order in half, and typically differed by a factor of two in the rest."}, "notes": ["The remaining notes are on the crystal's structure and ground state.", "r²SCAN can give a metal moments that are too large, or that the real one lacks, and can choose the wrong order."], "caution": "The crystal's structure or ground state is in some doubt; see the notes after the results.", "values": {"log_moment_slope_with_log_volume": 1.85, "hydrostatic_bulk_modulus_GPa": 82.4}, "structure": {"cell": {"a": 3.37, "c": 6.618}, "sites": [["Y", "1a", 0, 0, 0], ["Ti", "1b", 0, 0, 0.5], ["Zn", "2h", 0.5, 0.5, 0.2917]], "relaxed_in": "r²SCAN", "starting_structure": "a calculated one from the Alexandria database"}, "ground_state": {"method": "r²SCAN", "program": "dft", "energy_above_hull_meV_per_atom": 78, "magnetic_order": "antiferromagnetic"}, "notes_on_the_results": {"notes": ["With 2% less and more volume (steps of 0.02 in ln V), and the shape and atoms relaxed, in the same magnetic order, the pressure changes by +1.72 and −1.58 GPa, which is a bulk modulus of 82.4 GPa. Each 1% of volume changes a by 0.38% and c by 0.24%.", "The integral of the spin density's size, which is 0.33 μB per atom, changes by −3.80% when squeezed and by +3.61% when stretched, so d ln m/d ln V is 1.85.", "The remaining notes are on the crystal's structure and ground state.", "In its magnetic order, a distortion strains the crystal by up to 0.5%, which is averaged out in the structure that is given."]}, "run_times": {"this_property": ["r²SCAN relaxation in a fixed cell, 6 runs (8 atoms, 576 k-points, spin-polarised): from 10 s (1 step) to 23 s (3 steps) on 16 vCPUs (Intel Xeon), summing to 1.7 min."]}}